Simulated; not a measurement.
{"material": "amorphous Si at 2.285 g/cm³", "nominal_atomic_percent": {"Si": 100.0}, "how_its_cells_were_made": "Learned potentials (NEPs) cooled 6 melts of about 100 atoms (starting temperature 1800 to 2000 K) at 1.6 to 100 K/ps, at the stated density. Of several coolings of each, the amorphous one of lowest energy was annealed by the learned potential PET-MAD. The amorphous ones were 6 from NEP89. VASP, in r²SCAN+rVV10 without spin, then relaxed each glass's atoms at 0 K. Springs hindered gas molecules from forming while it was hot. The density is an input. So fast a quench leaves far more dangling bonds than a real film has, and the composition may really crystallise or unmix.", "cell": "Number 2 of 6. One cell's values scatter about the glass's.", "atoms_in_the_cell": {"Si": 100}, "structure": {"method": "A learned potential's quench, last relaxed in r²SCAN+rVV10 by our DFT code.", "cubic_cell_side_angstrom": 12.685, "positions_angstrom": {"Si": [[12.63, 12.67, 11.11], [9.85, 11.66, 5.97], [8.02, 7.28, 11.46], [6.85, 1.98, 12.59], [3.56, 5.04, 6.67], [2.76, 0.2, 2.83], [9.62, 4.47, 3.29], [6.17, 11.28, 3.93], [3.31, 10.86, 11.19], [11.46, 5.05, 10.88], [8.88, 9.02, 3.38], [1.33, 1.48, 6.41], [11.63, 6.34, 2.37], [10.85, 4.32, 1.37], [3.8, 4.11, 3.32], [3.48, 3.44, 1.11], [7.83, 10.87, 2.3], [4.57, 0.42, 7.39], [7.21, 6.61, 5.86], [9.54, 6.38, 6.31], [6.31, 8.89, 11.75], [11.4, 11.58, 7.75], [1.99, 3.42, 9.65], [11.81, 2.22, 1.53], [2.72, 1.26, 0.81], [0.89, 0.32, 4.34], [11.45, 0.72, 9.23], [0.49, 7.13, 5.79], [3.63, 9.07, 6.16], [5.34, 9.45, 7.83], [10.42, 9.84, 9.02], [9.62, 10.37, 11.34], [0.2, 2.48, 8.32], [0.27, 6.43, 8.02], [8.66, 0.39, 2.53], [12.59, 9.38, 5.51], [4.37, 9.77, 4.04], [3.82, 2.13, 10.43], [1.43, 9.3, 9.14], [7.07, 6.13, 9.6], [2.79, 9.68, 0.47], [6.29, 11.57, 7.74], [9.99, 8.24, 12.16], [6.18, 3.77, 3.2], [11.89, 1.85, 3.82], [10.39, 8.28, 1.79], [1.28, 6.6, 1.86], [8.64, 2.66, 7.9], [4.71, 9.29, 10.06], [9.27, 8.48, 7.45], [7.57, 5.53, 0.15], [6.53, 3.04, 5.31], [3.07, 7.61, 9.92], [5.57, 1.96, 8.94], [11.08, 3.74, 4.99], [6.83, 3.97, 8.54], [2.47, 5.61, 8.68], [5.92, 4.83, 6.6], [5.02, 3.32, 12.0], [2.61, 10.57, 2.68], [8.19, 1.57, 5.87], [9.92, 0.77, 4.48], [11.73, 4.54, 8.55], [4.74, 1.61, 5.41], [11.99, 10.01, 1.55], [2.3, 12.38, 7.71], [1.69, 10.17, 6.93], [9.56, 4.4, 12.14], [12.14, 8.23, 9.35], [7.52, 10.71, 12.57], [12.02, 7.34, 11.48], [4.63, 8.25, 0.56], [9.21, 1.3, 9.68], [2.94, 3.09, 5.42], [6.69, 1.72, 2.19], [2.81, 6.91, 5.5], [7.52, 11.98, 5.85], [0.67, 1.73, 12.53], [5.62, 5.44, 11.4], [4.05, 0.24, 11.84], [7.03, 7.85, 7.82], [3.22, 6.41, 3.29], [10.12, 0.81, 0.75], [0.78, 8.44, 0.47], [11.19, 11.57, 12.58], [2.07, 5.09, 0.26], [11.37, 6.05, 4.72], [0.43, 10.66, 3.59], [0.7, 3.85, 11.54], [10.11, 9.46, 5.42], [7.63, 5.47, 2.53], [4.99, 7.88, 2.83], [6.37, 12.58, 11.77], [7.08, 0.18, 9.56], [9.04, 2.18, 11.84], [10.06, 4.23, 7.04], [7.12, 7.42, 3.67], [3.62, 6.57, 11.97], [5.01, 0.53, 3.36], [1.57, 11.52, 9.85]]}}, "density": {"method": "It's an input.", "g_per_cm3": 2.29}, "pressure": {"method": "The static pressure at that density, in r²SCAN+rVV10 by our DFT code.", "known_error": "It was within 1.5 GPa of VASP's in 19 films. It depends on the quench, and isn't a prediction of a deposited film's stress.", "gpa": 0.5}, "thermal_conductivity": {"method": "Calculated by the harmonic theory of Allen and Feldman, in r²SCAN+rVV10 without spin, by our plane-wave PAW DFT code. That relaxed the cell's atoms again at its volume, to 0.003 eV/Å, and found its force constants by perturbation theory, at 500 eV and the k-point (¼, ¼, ¼). They were interpolated to 4×4×4 wavevectors. The long-ranged forces of the Born charges are left out in this cell, where the filled and empty levels at that k-point, which may be a defect's, lie within 0.5 eV, and the levels there are smeared by 0.05 eV. A mode's diffusivity sums its couplings to the others by the heat flux, and we gave that sum's delta function a Gaussian's standard deviation of 1.1 meV, which is four spacings of the lower half of the modes. The modes have Bose–Einstein statistics, and the structure is frozen at every temperature. Anharmonicity, the long free paths of sound waves, any electrons' heat and a film's interfaces are left out.", "known_error": "It failed its check, and can read far too low. For 17 films of silicon nitride, silicon and carbon at room temperature, it gave a median 0.7 of the measured value, and 0.4 to 1.0 for eight in ten. It told them apart no better than one constant does. Hydrogenated silicon came out at a third of the measured value, and a bulk diamond-like carbon at under a tenth. Three carbon films read 0.8 to 1.5 at room temperature, and 0.4 to 0.9 at 100 K.", "cautions": ["Some of these results are doubtful; see the notes after them."], "at_300_k_w_per_m_k": 0.883, "along_x_y_and_z_at_300_k_w_per_m_k": [0.839, 0.883, 0.926], "by_temperature_w_per_m_k": {"100 K": 0.523, "150 K": 0.695, "200 K": 0.791, "250 K": 0.848, "300 K": 0.883, "400 K": 0.921, "500 K": 0.94, "600 K": 0.951}, "notes_on_the_results": {"cautions": ["In this cell, halving or doubling the Gaussian changes the value at 300 K by 18%.", "In this cell, halving or doubling the Gaussian changes the value at 100 K by 24%."]}}, "run_times": ["r²SCAN+rVV10 relaxation, perturbation theory and Allen–Feldman sums in our DFT code (100 atoms): 1,294 s on 16 vCPUs (AMD EPYC)."]}